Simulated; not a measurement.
{"formula": "V4Co2Si5", "space_group": "Ibam", "property": "relaxed structure and formation energy", "method": {"name": "r²SCAN", "program": "dft", "known_error": "On magnetic metals in our tests, it missed measured formation enthalpies by 0.08 eV per atom and volumes by 2% on average. Its competing phases and elements may have used any of our builds. Put on one zero, their energies agreed within 0.13 meV per atom in nine of ten, but about one magnetic run in fifty ended in another state."}, "notes": ["A learned potential took the relaxation's first steps, and DFT finished it. No distortion of lower symmetry was looked for, except any that an order of spins or orbitals brings, so the crystal may be unstable against one.", "The hull is built from a list of measured and predicted phases of these elements, in the same method. Most of those were relaxed by a learned potential and then loosely by DFT, which in a few left the potential's cell as it was.", "In our tests the cohesive energies of 22 transition metals missed by 0.4 eV per atom on average, and a compound carries its elements' errors in proportion.", "The states at the Fermi level are averaged over about 0.1 eV.", "A label such as V1 counts that element's sites, in the structure's order.", "The formation energy is relative to bcc V, ferromagnetic fcc Co (lower in r²SCAN than its usual form) and diamond Si.", "Our list of phases has no other structure of this formula, so none was compared.", "r²SCAN puts the magnetic metals Cr, Fe and Co too low in energy beside many of their compounds, so one that has been made can seem unstable, most of all where that element is among its competing phases. In our tests, the formation energies of CoSb, Co₂P, Zr₂Co, HfCo₂, FeGe, FeSi and Cr₃Si lay about 0.1 to 0.2 eV per atom above measured ones, but those of Pt's alloys with Cr or Fe (CrPt₃, FePt, FePt₃ and Fe₃Pt) lay about as far below.", "r²SCAN can give a metal moments that are too large, or that the real one lacks, and can choose the wrong order."], "values": {"formation_energy_eV_per_atom": -0.485, "energy_above_hull_meV_per_atom": 66, "cohesive_energy_eV_per_atom": 5.17, "band_gap_eV": 0.0, "states_at_fermi_level_per_eV_per_atom": 0.44, "unenhanced_sommerfeld_coefficient_mJ_per_K2_per_mol_of_atoms": 1.04, "density_g_per_cm3": 5.76, "volume_Å3_per_atom": 12.12, "magnetic_order": "antiferromagnetic", "kind_of_order_is_decided_in_this_method": true, "net_moment_μB_per_formula_unit": 0.0, "dimensions_of_bonding": 3, "is_polar": false, "nearest_neighbours_Å": {"Co–Si": 2.31, "V–Si": 2.36, "Si–Si": 2.37}, "neighbours": {"V1": "7 Si at 2.54 to 2.75 Å, 2 Co at 2.85 Å and 5 V (2 at 2.86, 2 at 2.87 and 1 at 2.94 Å)", "V2": "7 Si at 2.36 to 2.68 Å, 5 V (2 at 2.86, 1 at 2.94 and 2 at 3.02 Å) and 2 Co at 2.98 Å", "Co": "6 Si (2 at 2.31, 2 at 2.33 and 2 at 2.51 Å), 2 Co at 2.37 Å and 4 V (2 at 2.85 and 2 at 2.98 Å)", "Si1": "2 Si at 2.37 Å and 8 V (4 at 2.42 and 4 at 2.55 Å)", "Si2": "2 Co at 2.31 Å, 5 V at 2.36 to 2.68 Å and 3 Si (1 at 2.47 and 2 at 2.66 Å)", "Si3": "4 Co (2 at 2.33 and 2 at 2.51 Å), 5 V at 2.37 to 2.75 Å and 2 Si at 2.64 Å"}, "lowest_mixture_of_other_formulas": [{"formula": "V5Si3", "space_group": "I4/mcm", "share_of_atoms": 0.519, "formation_energy_eV_per_atom": -0.622, "structure_is_from": "the Materials Project"}, {"formula": "CoSi", "space_group": "P2_13", "share_of_atoms": 0.364, "formation_energy_eV_per_atom": -0.479, "structure_is_from": "the Materials Project"}, {"formula": "VSi2", "space_group": "P6_222", "share_of_atoms": 0.117, "formation_energy_eV_per_atom": -0.464, "structure_is_from": "the Materials Project"}], "energy_above_that_mixture_meV_per_atom": 66}, "structure": {"cell": {"a": 7.451, "b": 15.077, "c": 4.747}, "sites": [["V", "8j", 0.1081, 0.1398, 0], ["V", "8j", 0.2458, 0.4378, 0], ["Co", "8g", 0, 0.3033, 0.25], ["Si", "4a", 0, 0, 0.25], ["Si", "8j", 0.0806, 0.5717, 0], ["Si", "8j", 0.2069, 0.7822, 0]], "relaxed_in": "r²SCAN", "before_relaxation": {"source": "a calculated one from the Alexandria database", "space_group": "Ibam", "cell": {"a": 7.493, "b": 15.169, "c": 4.782}, "sites": [["V", "8j", 0.1077, 0.1389, 0], ["V", "8j", 0.2462, 0.4372, 0], ["Co", "8g", 0, 0.3024, 0.25], ["Si", "4a", 0, 0, 0.25], ["Si", "8j", 0.0815, 0.5718, 0], ["Si", "8j", 0.2083, 0.782, 0]]}}, "run_times": {"relaxation_and_ground_state": ["The learned potential PET-OMat, first guess at the structure, which DFT may not use (22 atoms): 8 s on 4 vCPUs (AMD EPYC).", "r²SCAN single point, 2 runs (22 atoms): 22 s (135 k-points, light settings) and 37 s (45 k-points, spin-polarised) on 4 vCPUs (Intel Xeon).", "r²SCAN single point, 14 runs (spin-polarised): from 14 s (22 atoms, 128 k-points, light settings) to 2.2 min (44 atoms, 216 k-points) on 16 vCPUs (Intel Xeon), summing to 11 min.", "r²SCAN relaxation, 2 runs (spin-polarised): 33 s (22 atoms, 135 k-points, 6 steps) and 77 s (44 atoms, 72 k-points, 5 steps) on 16 vCPUs (Intel Xeon).", "r²SCAN single point (44 atoms, 64 k-points, spin-polarised, light settings): 7.6 min on 16 vCPUs (Intel Xeon).", "r²SCAN single point with band energies (44 atoms, 216 k-points, bands at 118 k-points, spin-polarised): 5.3 min on 16 vCPUs (Intel Xeon).", "Together these used 7.0 vCPU-hours."]}}